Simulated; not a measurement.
{"title": "Diffusion of V through Nb₂N, by Nb vacancies", "series": ["Guests in Nb₂N, on the Nb site", "V in conducting nitrides, on a metal's site"], "method": "Plane-wave PAW DFT in our DFT code, in a neutral periodic cell of the ideal crystal, of fixed size, at 0 K, with no zero-point energy or spin–orbit coupling. The learned potential PET-OMat-S 1.0 proposed starting structures, and gives none of the values. r²SCAN relaxed them with quicker settings: a 2×2×2 k-mesh, a smearing of 0.2 eV, coarser grids, larger cores for a host's late metals, and plane waves that fade out around 390 eV. r²SCAN's energies are single points at those structures, on a 6×6×6 mesh (interpolated from a coarser one) with that cutoff at 510 eV and a search for lower electronic and magnetic states, and are extrapolated from a smearing of 0.1 eV to none. PBEsol, RPBE and optB86b-vdW gave single points on the coarse mesh, with spin only where r²SCAN has moments and with those structures stretched to each one's own lattice, and take r²SCAN's correction for the mesh.", "search": "The potential found 28 forms and tried 121 paths between them. r²SCAN then made 20 relaxations, screened the saddles that could matter by single points, and made 15 climbing-image elastic bands, from bent starts. No saddle's vibrations were calculated. The search allows one vacancy, within 5.5 Å of the guest, and at most one host atom on a wrong site, so it leaves out clusters of vacancies. This is diffusion through the perfect lattice, while in a real film grain boundaries are often much faster.", "definitions": "The migration barrier is the highest saddle of the lowest path found on which the guest can travel without end, over the defect's lowest form. The pair has to travel as a whole, so the vacancy must also get round the guest, or leave it and come back. A binding energy is positive where the two attract. The activation energies are the highest saddle over the lone guest on its site, with and without the cost of making the vacancy, and hold at low temperature while few guests are paired. But where a vacancy costs less than the binding energy, most guests on these sites are paired in equilibrium, so the one with equilibrium vacancies counts from the pair, and equals the migration barrier. Clusters aren't allowed for. A guest that prefers another sort of site has to pay that difference too. A removed host atom goes to a reservoir at either of two limits. Each is where the host meets that pure element (body-centred cubic Nb; N₂ gas) or, if that comes first, where the other element's vacancies cost nothing. Each method has its own limits, which are named as in r²SCAN. These are outer bounds, which ignore antisites, the host's other compounds and any that the guest would form. A relaxation volume is by how much the defect would swell the crystal at a fixed shape (which the bulk modulus also assumes), and directions are on the conventional cell's three axes.", "known_errors": "Against measurements, the main method's activation energies with equilibrium vacancies, taken at a pure element's chemical potential or midway between the two and not at these records' narrower limits, were 51% off on average (2.25 eV, and at worst 101% too high, for Mo in MoSi₂) for 10 cases in TiC, ZrC, NbC, NiAl, MoSi₂, TiSi₂, CoSi₂ and TiN, and 9 were too high. That misses our mark for the values. The other functionals erred alike. The cell's size and the search's limits explain a part. The rest, which wasn't tested, is probably that real samples are off stoichiometry, and diffuse by clusters of defects or along boundaries. So diffusion in a real film may be many decades faster. The barrier wasn't checked apart from the other terms. In tests, a final mesh 1.6 times as dense moved 9 barriers by 0.01 eV on average (0.4% of their size, and 0.03 eV at most), and 21 vacancies' formation energies by 0.03 eV on average (1.4% of their size, and 0.13 eV at most). Cells of twice the size moved 14 barriers by 0.09 eV on average (3.0% of their size, and 0.39 eV at most), and 12 vacancies' formation energies by 0.07 eV on average (2.3% of their size, and 0.29 eV at most). VASP in our DFT code's place moved 7 barriers by 0.01 eV on average (0.3% of their size, and 0.02 eV at most), and 4 vacancies' formation energies by 0.01 eV on average (0.3% of their size, and 0.02 eV at most). The search can miss a lower path or form. Of 53 routes that a test searched again, twice as hard and with other potentials, 4 ended with a saddle or a resting form over 0.1 eV lower, and 2 with one that much higher, by up to 23% of the barrier. Binding energies are less sure in proportion. The denser mesh moved 7 of them by 0.03 eV on average (9% of their size, and 0.06 eV at most), and the larger cells moved 10 by 0.04 eV (10%, and 0.14 eV at most).", "host": {"name": "Nb₂N", "structure": "ε-Fe₂N type, a hexagonal metal with half its octahedral holes filled", "space_group": "P-31m (162)", "r²SCAN lattice constants, Å": [5.304, 5.304, 4.977], "r²SCAN bulk modulus, GPa": 270, "supercell": "108 sites, at least 11.72 Å from their images", "formation energy, eV per atom": {"r²SCAN": -1.05, "PBEsol": -1.07, "RPBE": -0.81, "optB86b-vdW": -1.05}, "r²SCAN mean Bader charges, e": {"Nb": 0.89, "N": -1.78}, "r²SCAN chemical potentials, in eV from the pure elements'": {"Nb-rich": {"Nb": 0.0, "N": -3.15}, "N-rich": {"Nb": -1.58, "N": 0.0}}}, "values": {"migration barrier, eV": {"r²SCAN": 2.97, "PBEsol": 3.04, "RPBE": 2.88, "optB86b-vdW": 2.94}, "vacancy's formation energy, eV": {"against pure Nb": {"r²SCAN": 2.93, "PBEsol": 3.18, "RPBE": 2.66, "optB86b-vdW": 3.1}, "Nb-rich": {"r²SCAN": 2.93, "PBEsol": 3.18, "RPBE": 2.66, "optB86b-vdW": 3.1}, "N-rich": {"r²SCAN": 1.35, "PBEsol": 1.58, "RPBE": 1.44, "optB86b-vdW": 1.52}}, "activation energy with equilibrium vacancies, eV": {"Nb-rich": {"r²SCAN": 5.76, "PBEsol": 6.09, "RPBE": 5.4, "optB86b-vdW": 5.9}, "N-rich": {"r²SCAN": 4.18, "PBEsol": 4.48, "RPBE": 4.18, "optB86b-vdW": 4.32}}, "binding energy of the lowest pair, eV": {"r²SCAN": 0.14, "PBEsol": 0.14, "RPBE": 0.13, "optB86b-vdW": 0.13}, "activation energy at a fixed concentration of vacancies, eV": {"r²SCAN": 2.83, "PBEsol": 2.9, "RPBE": 2.74, "optB86b-vdW": 2.8}, "r²SCAN binding energy of a pair 5.3 Å apart, partly with the quicker settings, eV": -0.01, "the path's highest hop that moves the guest": {"in which": "the guest moves 3.06 Å", "its top over the lowest pair, eV": {"r²SCAN": 2.7, "PBEsol": 2.96, "RPBE": 2.67, "optB86b-vdW": 2.83}}, "directions": "That barrier is for travel within the (0 0 1) plane or any equivalent. A vacancy that goes further than 5.5 Å from the guest wasn't tried, and might open more directions at that barrier.", "migration barrier in all three dimensions (an upper bound), eV": {"r²SCAN": 3.39, "PBEsol": 3.68, "RPBE": 3.33, "optB86b-vdW": 3.54}, "agreement": "r²SCAN, PBEsol, RPBE and optB86b-vdW put the migration barrier from 2.88 to 3.04 eV, a spread of 5% of r²SCAN's value."}, "rates": {"about": "Each is log₁₀ of a rate in s⁻¹, as ν exp(−E/kT) with that functional's energy. ν is 4 THz, the frequency in a sine-shaped well of the limiting hop's r²SCAN height, length and mass. That leaves out the entropy and the number of equivalent hops, which can add two or more decades, and an error of 0.1 eV is 0.75 decades at 400 °C.", "one pair's passages over the highest saddle": {"100 °C": {"r²SCAN": -27.5, "PBEsol": -28.5, "RPBE": -26.2, "optB86b-vdW": -27.1}, "400 °C": {"r²SCAN": -9.6, "PBEsol": -10.2, "RPBE": -8.9, "optB86b-vdW": -9.4}, "800 °C": {"r²SCAN": -1.3, "PBEsol": -1.7, "RPBE": -0.9, "optB86b-vdW": -1.2}}}, "the lowest form, in r²SCAN": {"form": "The guest is on a site of Nb, 0.18 Å from its centre. Empty site: Nb (3.2 Å from the guest).", "guest's nearest atoms' distances, Å": {"N": [2.04, 2.04, 2.07]}, "guest's Bader charge, e": 0.9, "guest's Bader volume, Å³": 13.0, "guest's moment, μB": 0.0, "relaxation volume, Å³": -8.1, "atoms around the guest (x y z from it, Å)": "N 1.75 -0.05 -1.05; N -0.83 -1.54 -1.05; N -0.78 1.35 1.36; Nb 0.90 1.48 -2.33; Nb -1.73 -0.05 -2.33; Nb 0.91 -1.57 -2.33; Nb -2.59 1.45 0.16; Nb 0.04 2.97 0.16; Nb -2.60 -1.58 0.18; Nb 2.67 1.46 0.18; Nb 0.04 -3.06 0.24; Nb 2.63 -1.57 0.24; Nb 0.97 1.40 2.63; Nb -1.70 -0.13 2.63"}, "the highest saddle, in r²SCAN": {"on a hop in which": "an atom of Nb moves 2.97 Å", "that atom's nearest atoms' distances, Å": {"N": [2.05, 2.23, 2.47], "V": [2.55], "Nb": [2.58]}, "guest's nearest atoms' distances, Å": {"N": [2.04, 2.08, 2.11], "Nb": [2.55]}, "guest's Bader charge, e": 0.85, "guest's Bader volume, Å³": 11.5, "guest's moment, μB": 0.0, "relaxation volume, Å³": -5.6, "atoms around the guest (x y z from it, Å)": "N 1.61 0.02 -1.25; N -1.02 1.39 1.16; N -1.09 -1.39 -1.16; Nb -2.54 0.09 0.19; Nb 2.51 -1.52 -0.01; Nb 2.50 1.54 -0.02; Nb 0.76 1.49 2.43; Nb -0.21 -2.95 0.00; Nb 0.72 -1.49 -2.49; Nb -0.20 2.98 -0.03; Nb 0.75 -1.54 2.48; Nb 0.71 1.52 -2.52; Nb -1.95 -0.01 -2.55; Nb -1.83 0.08 2.67"}, "path": {"about": "Energies here are r²SCAN's with the quicker settings, over form A, which is the lowest with the final ones. These hops can be repeated without end, and each round advances the guest by 4.59 Å along [2 1 0] on average.", "forms": {"A": {"energy, eV": 0.0, "form": "The guest is on a site of Nb, 0.18 Å from its centre. Empty site: Nb (3.2 Å from the guest)."}, "B": {"energy, eV": 0.15, "form": "The guest is on a site of Nb, 0.05 Å from its centre. Empty site: Nb (3.1 Å from the guest)."}, "C": {"energy, eV": 0.2, "form": "The guest is on a site of Nb, 0.11 Å from its centre. Empty site: Nb (3.0 Å from the guest)."}, "D": {"energy, eV": 0.17, "form": "The guest is on a site of Nb, 0.03 Å from its centre. Empty site: Nb (3.1 Å from the guest)."}, "E": {"energy, eV": 0.04, "form": "The guest is on a site of Nb, 0.07 Å from its centre. Empty site: Nb (4.4 Å from the guest)."}, "F": {"energy, eV": 0.29, "form": "The guest is on a site of Nb, 0.03 Å from its centre. Empty site: Nb (3.0 Å from the guest)."}}, "hops": [{"from": "A", "to": "B", "in which": "an atom of Nb moves 2.86 Å", "top, eV": 2.56}, {"from": "B", "to": "C", "in which": "the guest moves 3.06 Å", "top, eV": 2.66}, {"from": "C", "to": "D", "in which": "an atom of Nb moves 2.97 Å", "top, eV": 2.92}, {"from": "D", "to": "E", "in which": "an atom of Nb moves 2.87 Å", "top, eV": 2.91}, {"from": "E", "to": "D", "in which": "an atom of Nb moves 2.87 Å", "top, eV": 2.91}, {"from": "D", "to": "C", "in which": "an atom of Nb moves 2.97 Å", "top, eV": 2.92}, {"from": "C", "to": "B", "in which": "the guest moves 3.06 Å", "top, eV": 2.66}, {"from": "B", "to": "A", "in which": "an atom of Nb moves 2.86 Å", "top, eV": 2.56}, {"from": "A", "to": "F", "in which": "an atom of Nb moves 2.95 Å", "top, eV": 2.65}, {"from": "F", "to": "F", "in which": "the guest moves 2.98 Å", "top, eV": 2.4}, {"from": "F", "to": "A", "in which": "an atom of Nb moves 2.95 Å", "top, eV": 2.65}]}, "run_times": ["r²SCAN relaxation of the perfect supercell, in our DFT code (108 atoms): 61 s on 16 vCPUs (AMD EPYC).", "r²SCAN single points at the full cutoff, on the fine mesh with a search for lower electronic states, and on the coarse mesh, in our DFT code, 2 runs (107 to 108 atoms): 606 to 679 s each on 16 vCPUs (AMD EPYC).", "single points in PBEsol, RPBE, optB86b-vdW, in our DFT code, 2 runs (107 to 108 atoms): 134 to 146 s each on 8 vCPUs (AMD EPYC).", "relaxations of a reference crystal or molecule in each functional, in our DFT code, 8 runs (1 to 9 atoms): 7 to 87 s each on 8 vCPUs (AMD EPYC).", "a search for forms and paths with the learned potential PET-OMat-S 1.0, which only proposes structures (107 atoms): 969 s on 8 vCPUs (AMD EPYC).", "a stretch of the search for the lowest path, which is many r²SCAN relaxations and elastic bands, in our DFT code (107 atoms): 1,143 s on one H100.", "r²SCAN single points at the full cutoff, on the fine mesh with a search for lower electronic states, and on the coarse mesh, in our DFT code, 8 runs (107 to 108 atoms): 29 to 48 s each on one H100.", "single points in PBEsol, RPBE, optB86b-vdW, in our DFT code, 2 runs (107 to 108 atoms): 24 to 82 s each on one H100.", "a search for single sites' forms with the learned potential PET-OMat-S 1.0, which only proposes structures, 2 runs (107 to 108 atoms): 39 to 229 s each on 4 vCPUs (AMD EPYC, Intel Xeon).", "r²SCAN relaxations of one site, in our DFT code, 2 runs (107 to 108 atoms): 442 to 546 s each on 8 vCPUs (AMD EPYC, AMD EPYC 9755)."]}